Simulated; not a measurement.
{"formula": "MgCuP", "space_group": "Pnma", "property": "point defect", "of": {"defect": "interstitial Cu"}, "method": {"name": "DD-RSH-CAM supercell at one k-point, with the atoms held where r²SCAN left them after a search in PBEsol, and corrected for its size", "program": "VASP 6.6.1, with our DFT code for the band gap and the permittivities, and pydefect 0.10.1 for the correction", "known_error": "This sort of defect wasn't checked systematically, but donors' levels deeper than 0.1 eV were 0.4 eV from measured ones on average, and anion vacancies' 0.2 eV."}, "notes": ["Charges from +3 to −1 were calculated, in a supercell of 48 atoms whose images lie 9.6 Å apart. There, at one mean-value k-point, away from Γ, VASP relaxed nine defect structures with PBEsol, and then, with r²SCAN, the best at each charge that the defect held. A relaxation stops, often at its first step in the second functional, once it is predicted to gain under 4 meV more in the first or 8 meV in the second, and that gain is counted. One that runs out of steps may have up to 50 meV left. The size correction (after Kumagai and Oba) uses a static permittivity of 20 to 23 by axis.", "Where Cu has a partly filled d or f shell, its levels are less sure, since its structures and spins are r²SCAN's, and a hybrid too can misplace such a shell.", "Only its likeliest places were calculated, so a lower one may have been missed. Only the nearest neighbours are listed, so longer bonds may be left out.", "A shallow level's depth isn't the hybrid's own, since the model takes its mass and permittivity from the study in r²SCAN."], "caution": "Some of these results are doubtful; see the notes after them.", "structure": {"cell": {"a": 6.494, "b": 3.824, "c": 7.089}, "sites": [["Mg", "4c", 0.0311, 0.25, 0.1802], ["Cu", "4c", 0.1253, 0.25, 0.5615], ["P", "4c", 0.2537, 0.25, 0.8785]], "relaxed_in": "r²SCAN", "starting_structure": "a calculated one from the Materials Project"}, "values": {"host_band_gap_eV": 0.5, "stable_charges": [1, 0], "transition_levels": [{"charges": "+1/0", "above_valence_band_eV": 0.5, "below_conduction_band_eV": 0.0, "kind": "shallow donor"}]}, "ground_state": {"method": "r²SCAN", "program": "our DFT code", "energy_above_hull_meV_per_atom": 0, "magnetic_order": "none"}, "notes_on_the_results": {"notes": ["VASP then ran DD-RSH-CAM on two of the defect's structures and on the perfect cell, with the atoms held. Those are the states that were stable in r²SCAN or might become so, and the hybrid hasn't tested any other charge. The valence-band top is the perfect cell's highest level, moved by r²SCAN's step from its k-point to the true top, and the gap of 0.5 eV is DD-RSH-CAM's by our DFT code. DD-RSH-CAM's share of exact exchange falls from 100% at short range to 8% at long range, which is the inverse of the crystal's electronic permittivity, and is half way between at 0.4 Å. In our tests DD-RSH-CAM gives Cu₂O its measured gap, but makes those of CuCl, CuBr and CuI 0.5 to 0.8 eV too wide.", "As the Fermi level rises through the gap, the defect's charge goes from +1 to 0. (+1/0) is shallow: no deeper state of its electron was found, and a hydrogen-like model with a calculated band mass of 0.34 free-electron masses binds it by under 0.01 eV. No negative state was found to be stable in the gap.", "Counting from the valence-band top, the study from r²SCAN's energies, in HSE06's gap of 0.5 eV, has (+1/0) shallow, under 0.01 eV from the conduction-band bottom by a hydrogen-like model.", "At a charge of +1, it has 1 Cu at 2.26 Å, 4 P at 2.29 to 2.60 Å and 3 Mg at 2.38 to 2.41 Å.", "In DD-RSH-CAM some of the charge is in a band at a charge of 0, so that state is left out.", "These further numbers aren't settled. A state at a charge of 0 isn't counted, since some of the charge is in a band. If it is counted, then by DD-RSH-CAM's own states, at +1 and 0, (+1/0) lies 0.12 eV inside the conduction band. The energy of so spread an electron depends on the cell. At its one k-point, the perfect crystal's lowest empty level lies 0.43 eV above the conduction-band bottom, and the electron gains up to 0.16 eV by exchange with itself.", "The remaining notes are on the crystal's structure and ground state.", "In r²SCAN, a gap as narrow as this crystal's is often half the real one, or less."]}, "run_times": {"this_property": ["Our DFT code, r²SCAN DFPT permittivity and Born charges with their ground state (12 atoms, 128 k-points, 432-point k-mesh for the density and further k-points of its own for the field's response): 1.7 min on 16 vCPUs (AMD EPYC).", "Our DFT code, RPA@r²SCAN dielectric matrix at one q-point with its ground state (12 atoms, 2 k-points, 734 empty bands, 150 eV screening cutoff): 17 s on 16 vCPUs (AMD EPYC).", "Our DFT code, DD-RSH-CAM single point (12 atoms, 108 k-points): 78 s on 16 vCPUs (AMD EPYC).", "Our DFT code, DD-RSH-CAM's screened stand-in single point with band energies (12 atoms, 108 k-points, bands at 3 k-points): 1.8 min on 16 vCPUs (AMD EPYC).", "Our DFT code, r²SCAN single point (12 atoms, 54 k-points): 8 s on 4 vCPUs (AMD EPYC).", "Our DFT code, HSE06 single point with band energies (12 atoms, 108 k-points, bands at 3 k-points): 89 s on 16 vCPUs (AMD EPYC).", "Our DFT code, r²SCAN single point with band energies (12 atoms, 108 k-points, bands at 4 k-points): 9 s on 4 vCPUs (AMD EPYC).", "Our DFT code, r²SCAN DFPT Γ-point phonons, permittivity and Born charges with their ground state (12 atoms, 128 k-points, 432-point k-mesh for the density and further k-points of its own for the field's response): 1.9 min on 16 vCPUs (AMD EPYC).", "pydefect, finite-size charge corrections, 10 runs: 2 to 3 s each on 4 vCPUs, summing to 26 s.", "Its runs, timed or not, include those on the perfect crystal, and the semilocal search for the defect's structures."]}}